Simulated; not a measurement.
{"formula": "Sc6Rh5Al", "space_group": "Immm", "property": "Bader charges", "method": {"name": "r²SCAN, with Bader's analysis of the density", "program": "our DFT code", "known_error": "In our tests on over 100 crystals, our DFT code's and VASP's mean charges of an element differed by 0.01 e in the median, and by about 0.3 e at most, in perchlorates, where our DFT code's match a calculation with all the electrons."}, "notes": ["Sites are numbered by element in the order of the structure's list, and are given only where an element's atoms differ by 0.05 e or more.", "A Bader charge is not an oxidation state: in a salt it's usually smaller, and in an alloy it also counts how the atoms share the space.", "Our own script averages the atoms' charges, and gives any maximum of the density on a bond between two like atoms of a non-metal or metalloid to those atoms.", "Electrons between the atoms, as in an electride, count as an atom's unless the density has a maximum there."], "structure": {"cell": {"a": 4.563, "b": 6.507, "c": 13.741}, "sites": [["Sc", "4g", 0, 0.2397, 0], ["Sc", "8l", 0, 0.2547, 0.3299], ["Rh", "2b", 0, 0.5, 0.5], ["Rh", "4i", 0, 0, 0.1678], ["Rh", "4j", 0.5, 0, 0.3377], ["Al", "2c", 0.5, 0.5, 0]], "relaxed_in": "r²SCAN", "starting_structure": "a calculated one from the Alexandria database"}, "values": {"mean_charges_e": {"Sc": 1.55, "Rh": -1.74, "Al": -0.58}, "charges_of_unlike_sites_e": {"Rh1": -1.84, "Rh2": -1.62, "Rh3": -1.81}, "mean_basin_volumes_Å3": {"Sc": 10.4, "Rh": 24.3, "Al": 19.9}}, "ground_state": {"method": "r²SCAN", "program": "our DFT code", "energy_above_hull_meV_per_atom": 39, "magnetic_order": "none"}, "run_times": {"this_property": ["Our DFT code, r²SCAN single point with Bader charges (12 atoms, 480 k-points): 13 s on 16 vCPUs (AMD EPYC)."]}}